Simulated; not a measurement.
{"material": "amorphous TiO₂", "defect": "interstitial O", "method": "These results are calculated by density functional theory, in the hybrid HSE06 unless a key names another functional. The film is modelled by 6 periodic cells, with no surface, which were chosen from 8 for a low energy and a wide gap. First the learned potential PET-MAD-S 1.6 quenched them from the melt at about 50 K/ps, with springs to keep hot anions from pairing. r²SCAN then aged each by keeping whichever of over 100 local disturbances lowered it, and r²SCAN+rVV10 relaxed it to zero stress. Plain r²SCAN then relaxed its atoms once more. Each site is a random hollow of a cell. The film only relaxes about the defect, and isn't melted or annealed with it. The search can move the defect by a bond or more, and to another place at each charge. Our plane-wave PAW DFT code relaxed each charge at fixed volume and spin, first in r²SCAN (500 eV) from distorted starts and from the neighbouring charges' structures, and then in HSE06 (450 eV) from the best of those, at Γ. Spin–orbit coupling and zero-point motion are left out. Charged cells have Kumagai and Oba's correction, and vertical levels that of Gake et al., both in our own code, with the film's dielectric constants from perturbation theory in r²SCAN, at Γ in one to three of its cells.", "known_error": "In our tests, mostly on vacancies, H and main-group guests in oxides and nitrides, a site's thermodynamic level in HSE06 moved by 0.05 eV in VASP at the same structures (root mean square), by 0.2 in a cell four times as large, and by 0.2 with 60% more starts, which moved a mean of six sites by 0.1. Most hardly moved, and a few by 1 eV or more. Those starts moved HSE06's vertical levels by 0.4 eV, and formation energies in both HSE06 and r²SCAN by 0.2, apart from two sites in Si₃N₄. Where we compared them, HSE06's gaps of such cells lay from about 1.5 eV under measured ones (SiO₂ and AlN) to about 1 over (Nb₂O₅), so whether a level near an edge is in a real film's gap isn't settled.", "check_against_measurements": "In HSE06, eleven vertical levels in amorphous oxides were 0.9 eV from measured absorption, photoemission and detrapping energies (root mean square), which misses our bar of 0.6, though an absorption also has the attraction that these leave out. The error in a change was 1.2 eV, against 2.1 for predicting none. HSE06's thermodynamic levels in two silicate glasses failed against redox potentials in melts: under 80% of pairs were in order, and changes were worse than predicting none. A melt compensates each charge and these cells don't, and the errors follow the defect's charge, by about 1 eV for each unit.", "definitions": "A level is the Fermi level at which two relaxed charges are equal in energy, whatever barrier lies between them. A vertical level keeps the atoms of its first charge, and has no attraction between electron and hole. Each method's edges are its own highest filled and lowest empty levels of the same cell with nothing added. They can be tail states, and they and the film's own traps can lie on the miscoordinated atoms that a fast quench leaves. U is the level at which a charge gains an electron less that at which it loses one. It is given only at sites where every carrier is on or beside the defect, so its mean needn't be the difference of the mean levels. A carrier counts as spread if under about half of it lies in a sphere of 15 atoms' volume. So small a cell can't hold a shallow, hydrogen-like state. A state with no unpaired electron is spin-restricted. Each method has its own state of each charge, which is the lowest that it found, except that one with a spread carrier has to be 0.7 eV lower to count, and one with a carrier trapped elsewhere 0.5 eV. Charges that weren't tried can be lower, as the film itself can trap further carriers. A bond is any contact within 0.45 Å of the covalent radii's sum that no third atom bridges at over 80°. Formation energies have the Fermi level at the method's own valence edge, and exchange atoms with O₂ molecules. They leave out what the glass itself gained, where undoing the defect shows a gain. An atom's spin or share is that in its Voronoi cell.", "charges_tried": ["+1", "0", "−1", "−2"], "site": "3 of 6", "place_angstrom": [1.53, 7.8, 5.96], "the_host_cells_atoms_by_number_of_bonds_in_r2scan": {"O": {"2": 15, "3": 51, "4": 6}, "Ti": {"5": 11, "6": 23, "7": 2}}, "structure_before_relaxing_made_from_the_r2scan_host": {"lattice_angstrom": [[10.487, 0.106, 0.014], [0.114, 10.981, 0.241], [0.017, 0.239, 10.713]], "positions_angstrom": {"O1": [6.76, 10.45, 10.22], "O2": [5.53, 4.83, 2.28], "O3": [4.77, 5.55, 10.15], "O4": [4.25, 8.07, 8.54], "O5": [6.57, 1.28, 1.33], "O6": [2.35, 3.66, 6.35], "O7": [2.44, 10.53, 4.53], "O8": [7.01, 5.62, 9.1], "O9": [0.89, 9.74, 0.11], "O10": [2.96, 9.18, 2.09], "O11": [5.14, 6.14, 7.32], "O12": [2.54, 11.28, 7.85], "O13": [1.26, 11.02, 2.43], "O14": [10.51, 5.24, 1.99], "O15": [5.25, 8.4, 5.93], "O16": [8.03, 5.24, 6.68], "O17": [10.33, 3.77, 10.89], "O18": [1.51, 1.32, -0.18], "O19": [10.34, 4.93, 7.31], "O20": [3.52, 6.74, 1.22], "O21": [10.3, 7.32, 6.8], "O22": [0.78, 2.41, 7.95], "O23": [7.03, 9.34, 4.1], "O24": [3.74, 6.77, 4.85], "O25": [6.07, 3.58, 7.82], "O26": [4.7, 3.18, 0.64], "O27": [0.74, 2.7, 3.22], "O28": [9.84, 6.08, 9.46], "O29": [2.83, 9.12, 6.83], "O30": [0.33, 7.08, 0.6], "O31": [8.21, 10.33, 1.95], "O32": [8.21, 3.77, 2.57], "O33": [4.35, 1.87, 6.59], "O34": [9.52, 1.55, 1.7], "O35": [2.28, 6.34, 6.64], "O36": [9.49, 0.78, 10.05], "O37": [1.32, 7.17, 3.48], "O38": [3.7, 0.89, 0.93], "O39": [1.83, 5.41, 9.43], "O40": [3.73, 10.24, 10.18], "O41": [3.15, 4.97, 3.31], "O42": [10.23, 10.97, 6.58], "O43": [1.46, 1.49, 5.5], "O44": [0.58, 9.13, 5.17], "O45": [6.75, 1.93, 5.93], "O46": [3.51, 2.12, 3.72], "O47": [2.32, 4.02, 0.86], "O48": [6.95, 8.31, 8.52], "O49": [8.75, 9.08, 10.48], "O50": [0.47, 4.95, 4.96], "O51": [6.54, 6.06, 4.81], "O52": [5.69, 9.83, 1.75], "O53": [7.14, 3.56, 0.11], "O54": [5.52, 7.39, 3.0], "O55": [8.14, 7.61, 2.1], "O56": [1.34, 7.93, 8.83], "O57": [5.59, 1.83, 9.49], "O58": [9.43, 2.62, 5.8], "O59": [5.1, 4.12, 5.14], "O60": [5.49, 11.17, 4.68], "O61": [5.88, 7.73, 0.26], "O62": [5.42, 10.62, 7.65], "O63": [3.34, 3.02, 9.01], "O64": [6.24, 2.22, 3.41], "O65": [7.73, 0.83, 7.91], "O66": [9.6, 9.26, 8.29], "O67": [8.37, 7.79, 5.57], "O68": [8.86, 3.25, 8.81], "O69": [8.22, 0.63, 4.18], "O70": [10.38, 9.05, 2.5], "O71": [9.11, 6.4, 3.88], "O72": [7.87, 10.01, 6.6], "Ti73": [10.1, 7.09, 2.41], "Ti74": [6.88, 0.27, 3.06], "Ti75": [0.61, 5.41, 10.81], "Ti76": [2.98, 2.71, 10.76], "Ti77": [8.49, 1.1, 5.98], "Ti78": [5.48, 0.38, 0.22], "Ti79": [4.95, 5.67, 3.89], "Ti80": [7.42, 7.51, 3.91], "Ti81": [9.43, 6.11, 5.74], "Ti82": [3.8, 7.49, 6.71], "Ti83": [4.58, 8.16, 1.65], "Ti84": [1.9, 1.37, 3.67], "Ti85": [1.07, 6.27, 8.04], "Ti86": [3.83, 9.94, 8.34], "Ti87": [7.85, 9.9, 8.75], "Ti88": [0.51, 3.39, 6.18], "Ti89": [2.47, 10.56, 0.81], "Ti90": [1.44, 9.22, 3.44], "Ti91": [6.04, 1.59, 7.64], "Ti92": [1.59, 10.61, 6.23], "Ti93": [5.01, 2.14, 4.78], "Ti94": [0.11, 8.61, 9.93], "Ti95": [6.15, 4.94, 6.49], "Ti96": [5.8, 7.1, 9.22], "Ti97": [2.7, 2.28, 7.46], "Ti98": [3.92, 4.97, 1.14], "Ti99": [9.79, -0.08, 1.13], "Ti100": [6.17, 9.84, 5.77], "Ti101": [9.58, 9.05, 6.4], "Ti102": [9.91, 3.35, 2.09], "Ti103": [5.78, 3.96, 9.72], "Ti104": [6.61, 3.27, 1.87], "Ti105": [2.11, 5.84, 4.5], "Ti106": [8.69, 4.97, 8.52], "Ti107": [7.34, 8.94, 0.95], "Ti108": [10.29, 2.3, 9.58], "O109": [1.53, 7.8, 5.96]}}, "gap_in_hse06_ev": 4.27, "gap_in_r2scan_ev": 3.01, "levels": [{"charges": "+1/0", "above_valence_edge_in_hse06_ev": 1.77, "below_conduction_edge_in_hse06_ev": 2.49, "above_valence_edge_in_r2scan_ev": 0.86}, {"charges": "0/−1", "above_valence_edge_in_hse06_ev": 2.62, "below_conduction_edge_in_hse06_ev": 1.65, "above_valence_edge_in_r2scan_ev": 1.6}, {"charges": "−1/−2", "above_valence_edge_in_hse06_ev": 1.27, "below_conduction_edge_in_hse06_ev": 3.0, "above_valence_edge_in_r2scan_ev": 0.61}, {"charges": "0/−2", "above_valence_edge_in_hse06_ev": 1.94, "below_conduction_edge_in_hse06_ev": 2.33, "above_valence_edge_in_r2scan_ev": 1.1}], "vertical_levels": [{"from_charge": "+1", "to_charge": "0", "above_valence_edge_in_hse06_ev": 3.32, "below_conduction_edge_in_hse06_ev": 0.95}, {"from_charge": "0", "to_charge": "+1", "above_valence_edge_in_hse06_ev": -0.03, "below_conduction_edge_in_hse06_ev": 4.29, "notes_on_hse06": ["Here it lies within the valence band."]}, {"from_charge": "−1", "to_charge": "−2", "above_valence_edge_in_hse06_ev": 2.68, "below_conduction_edge_in_hse06_ev": 1.59}, {"from_charge": "−2", "to_charge": "−1", "above_valence_edge_in_hse06_ev": 0.16, "below_conduction_edge_in_hse06_ev": 4.11}], "u_by_charge_in_hse06_ev": {"0": 0.84, "−1": -1.35}, "states_in_hse06": [{"charge": "+1", "unpaired_electrons": 1, "carriers": "on or beside the defect", "lowest_of_the_charges_tried_at_fermi_levels": "below 1.77 eV", "formation_energy_in_hse06_ev": -0.57, "formation_energy_in_r2scan_ev": 0.17, "correction_included_in_hse06_ev": 0.08, "bonds_of_the_added_O": "O at 1.28, Ti at 1.99 Å", "O_atoms_that_moved_over_1.2_angstrom_and_may_have_moved_the_defect": 1, "new_bonds_between_anions": ["O37–O109 at 1.28 Å"], "atoms_with_most_spin": [{"atom": "O109", "spin": 0.48}, {"atom": "O37", "spin": 0.48, "from_the_added_atom_angstrom": 1.3, "bonds": "O at 1.28, Ti at 2.12, Ti at 2.56 Å"}], "other_minima": [{"uncorrected_energy_over_this_in_hse06_ev": 0.29, "unpaired_electrons": 1}], "unpaired_electrons_tried_in_either_method": [1, 3], "starts": {"HSE06": 2, "r²SCAN": 25}, "largest_force_ev_per_angstrom": 0.047, "relaxed_positions_of_atoms_that_moved_over_0.15_angstrom": {"O6": [2.36, 3.72, 6.19], "O10": [2.98, 9.32, 2.0], "O15": [5.1, 8.46, 5.87], "O24": [3.88, 6.37, 5.16], "O35": [2.28, 6.31, 6.81], "O37": [1.43, 6.71, 3.84], "O40": [3.58, 10.22, 10.08], "O41": [3.25, 4.8, 3.48], "O59": [5.27, 4.05, 5.14], "O70": [10.48, 8.75, 2.69], "Ti73": [9.88, 7.06, 2.34], "Ti88": [0.37, 3.32, 6.23], "Ti90": [1.45, 9.45, 3.41], "Ti105": [2.36, 5.19, 4.99], "O109": [2.27, 7.66, 3.67]}}, {"charge": "0", "unpaired_electrons": 0, "carriers": "on or beside the defect", "lowest_of_the_charges_tried_at_fermi_levels": "above 1.77 eV and below 1.94 eV", "formation_energy_in_hse06_ev": 1.2, "formation_energy_in_r2scan_ev": 1.02, "bonds_of_the_added_O": "O at 1.43, Ti at 2.00, Ti at 2.02 Å", "new_bonds_between_anions": ["O44–O109 at 1.43 Å"], "other_minima": [{"uncorrected_energy_over_this_in_hse06_ev": 0.39, "unpaired_electrons": 0}], "unpaired_electrons_tried_in_either_method": [0, 2], "starts": {"HSE06": 3, "r²SCAN": 24}, "largest_force_ev_per_angstrom": 0.037, "relaxed_positions_of_atoms_that_moved_over_0.15_angstrom": {"O7": [2.17, 10.47, 4.54], "O21": [10.06, 7.2, 6.96], "O29": [2.98, 9.2, 6.87], "O44": [0.01, 9.03, 4.73], "O70": [10.43, 9.05, 2.28], "Ti90": [1.45, 9.23, 3.22], "O109": [0.91, 8.81, 5.82]}}, {"charge": "−1", "unpaired_electrons": 1, "carriers": "on or beside the defect", "formation_energy_in_hse06_ev": 3.82, "formation_energy_in_r2scan_ev": 2.62, "correction_included_in_hse06_ev": -0.07, "bonds_of_the_added_O": "Ti at 1.99, Ti at 2.15, Ti at 2.15 Å", "O_atoms_that_moved_over_1.2_angstrom_and_may_have_moved_the_defect": 1, "atoms_with_most_spin": [{"atom": "O109", "spin": 0.73}, {"atom": "O24", "spin": 0.16, "from_the_added_atom_angstrom": 2.1, "bonds": "Ti at 1.84, Ti at 1.93, Ti at 1.97 Å"}, {"atom": "O44", "spin": 0.11, "from_the_added_atom_angstrom": 2.4, "bonds": "Ti at 1.92, Ti at 1.97, Ti at 2.11 Å"}], "unpaired_electrons_tried_in_either_method": [1], "starts": {"HSE06": 2, "r²SCAN": 25}, "largest_force_ev_per_angstrom": 0.052, "relaxed_positions_of_atoms_that_moved_over_0.15_angstrom": {"O6": [2.19, 3.68, 6.39], "O15": [5.13, 8.51, 5.93], "O18": [1.54, 1.31, -0.02], "O19": [10.31, 4.87, 7.13], "O20": [3.54, 6.77, 1.04], "O22": [0.81, 2.24, 8.2], "O24": [3.97, 6.33, 5.15], "O27": [0.64, 2.83, 3.65], "O28": [9.8, 5.88, 9.42], "O29": [2.69, 9.14, 7.06], "O30": [0.14, 7.03, 0.55], "O34": [9.66, 1.53, 1.93], "O35": [2.26, 6.33, 6.79], "O36": [9.51, 0.76, 10.24], "O37": [1.24, 7.16, 3.23], "O41": [3.21, 5.23, 3.18], "O50": [0.58, 5.16, 4.86], "O56": [1.21, 7.8, 8.91], "O59": [5.25, 4.06, 5.09], "Ti85": [0.99, 6.14, 8.04], "Ti88": [0.55, 3.39, 5.65], "Ti97": [2.54, 2.28, 7.49], "Ti105": [2.19, 6.1, 4.46], "Ti106": [8.7, 4.85, 8.39], "O109": [2.68, 7.98, 4.87]}}, {"charge": "−2", "unpaired_electrons": 0, "lowest_of_the_charges_tried_at_fermi_levels": "above 1.94 eV", "formation_energy_in_hse06_ev": 5.09, "formation_energy_in_r2scan_ev": 3.23, "correction_included_in_hse06_ev": -0.04, "bonds_of_the_added_O": "Ti at 1.83, Ti at 1.97, Ti at 2.24 Å", "O_atoms_that_moved_over_1.2_angstrom_and_may_have_moved_the_defect": 1, "unpaired_electrons_tried_in_either_method": [0, 2], "starts": {"HSE06": 2, "r²SCAN": 13}, "largest_force_ev_per_angstrom": 0.014, "relaxed_positions_of_atoms_that_moved_over_0.15_angstrom": {"O6": [2.17, 3.68, 6.39], "O11": [5.23, 6.23, 7.42], "O13": [1.41, 11.02, 2.53], "O18": [1.54, 1.32, -0.02], "O19": [10.3, 4.87, 7.12], "O20": [3.56, 6.78, 1.01], "O22": [0.81, 2.22, 8.2], "O24": [4.05, 6.04, 5.34], "O27": [0.66, 2.83, 3.63], "O28": [9.81, 5.87, 9.41], "O29": [2.74, 9.13, 6.99], "O30": [0.16, 7.02, 0.54], "O34": [9.69, 1.52, 1.94], "O36": [9.51, 0.75, 10.25], "O37": [1.21, 7.11, 3.23], "O41": [3.27, 5.32, 3.16], "O50": [0.58, 5.19, 4.88], "O56": [1.21, 7.83, 8.9], "O59": [5.36, 3.98, 5.02], "Ti88": [0.56, 3.42, 5.62], "Ti90": [1.58, 9.04, 3.59], "Ti97": [2.51, 2.25, 7.48], "Ti99": [9.87, -0.11, 1.3], "Ti105": [2.27, 6.17, 4.55], "Ti106": [8.7, 4.84, 8.38], "O109": [2.78, 7.93, 4.69]}}]}